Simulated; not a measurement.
{"material": "amorphous SiO₂/largely crystalline HfO₂ with an oxide layer of 50% Be and 50% Ce", "family": "dipole layers between amorphous silica and largely crystalline hafnia", "design": {"dopant": "Be", "codopant": "Ce", "share": 50}, "added_cations_1e14_per_cm2": {"Be": 3.63, "Ce": 3.63}, "method": "Learned potentials made this structure. NEP89 quenched the two films, and PET-MAD relaxed them, and then, with every mass set to 25 u, melted the middle of the stack at 5000 K, held it at 3200 K for 4.5 ps, cooled it to 1400 K in 9 ps and then to 100 K, and relaxed it. r²SCAN at 500 eV (PAW, Γ point, dipole correction) then relaxed it for up to 12 steps, towards 0.12 eV/Å. Atoms tagged 0 stayed where the potentials put them, and those tagged 2 moved as one body. The undoped stacks' and crystalline oxides' values were calculated beforehand in the DFT code, with the same PAW files. A threshold shift is the vacuum step of a blank, which is the same stack with a layer of HfO₂, less this stack's.", "check_against_measurements": "This method missed its check: for six elements, differences between mean shifts were 0.32 V off, where 0.25 was allowed and predicting no change gives 0.44. That supports a large change's direction, and not its size. The other quantities are unchecked. No measured shift was compared for Be. No measured shift was compared for Ce.", "limits": "There is no silicon channel, gate metal or fixed charge, and the layer was put at the interface by hand. The potentials have no explicit long-range electrostatics. PET-MAD's energies favour large dipoles more than r²SCAN's do, so it probably exaggerates differences between layers. The slab's free faces can set its gap. The melt's height is fixed by an assumed volume for each oxide, which the added thickness mostly repeats.", "note": "This is one small glass. Its step scatters from glass to glass by 0.6 to 1.2 V, depending on the layer, so only the mean of many is a prediction. A state's shares are as the DFT code divides it among the atoms, and another division would give other shares.", "zero_of_the_shifts": "The blank only adds HfO₂ to HfO₂, which should shift nothing, yet its vacuum step lies 0.26 ± 0.05 V from that of the stack with no layer, for an unknown cause. So the zero of these shifts is unsure by about that much, and those from the blank were mostly more negative than the measured ones.", "threshold_shift_of_all_cells_V": {"mean": -0.338, "standard_error": 0.061, "cells": 125, "mean_from_the_stack_with_no_layer": -0.088}, "r2SCAN": {"vacuum_step_hafnia_less_silica_eV": -0.472, "slab_gap_eV": 0.692, "highest_filled_state_shares": {"O": 0.92, "Si": 0.0, "Hf": 0.04, "Ce": 0.04, "Be": 0.0}, "lowest_empty_state_shares": {"O": 0.03, "Si": 0.0, "Hf": 0.0, "Ce": 0.97, "Be": 0.0}, "threshold_shift_V": -0.412, "largest_force_left_eV_per_angstrom": 0.116, "dopants": {"Be": {"effective_coordination_number": 3.12, "oxygen_bond_angstrom": 1.562, "share_of_its_oxygens_on_Si": 0.36, "share_of_its_oxygens_on_Hf": 0.45}, "Ce": {"effective_coordination_number": 5.5, "oxygen_bond_angstrom": 2.239, "share_of_its_oxygens_on_Si": 0.36, "share_of_its_oxygens_on_Hf": 0.55}}, "Si_O_Si_bridges": 41, "oxygens_on_one_Si": 14, "O_O_bonds": 0}, "structure_from_the_learned_potentials": {"cell_angstrom": [10.5, 10.5, 28.0], "elements": "O Si O O O O Si O O O Si O O Si O O Si Si Si O O Si O O O Si Si O Si O O O Si O O Si Si O O Si O Si O Si O O O O Si Si O O Si O O Si O O Si O O O O O O O Si O O O Si O O O Hf O O O O O Hf O O Hf O O Hf O O O Hf O O O Hf O O O Hf O Hf O O O O O O O O O O O Hf O O Hf Hf Hf O O Hf O O Hf Hf Hf Hf Hf Hf Hf O O O Hf Hf Hf O O O O O O Hf O Ce Ce O O O O O Be Ce O O O Be Be O Ce O O Be O", "tags": "01001000101100110111010010110011010010011000100000010010000101110110111111221222111211221221211221211122211212222211212222212122211111112111121211111111111111111111", "positions_angstrom": [[7.891, 5.193, 6.172], [9.24, 1.489, 10.619], [6.822, 0.282, 7.902], [1.609, 0.13, 7.853], [4.221, 8.098, 12.584], [0.536, 1.276, 5.731], [8.693, 3.921, 6.837], [8.406, 7.182, 7.874], [9.666, 2.161, 12.056], [0.491, 7.145, 7.766], [9.086, 4.671, 9.926], [7.936, 1.952, 9.7], [2.058, 3.404, 5.223], [9.74, 7.282, 8.812], [9.684, 6.199, 9.974], [7.042, 9.01, 9.831], [4.563, 2.6, 8.111], [4.257, 6.874, 11.584], [0.907, 0.622, 15.357], [6.268, 3.809, 12.734], [5.439, 8.671, 7.606], [8.463, 9.066, 10.62], [3.94, 5.146, 5.084], [1.858, 6.798, 5.493], [8.825, 0.028, 11.152], [4.308, 0.776, 5.782], [7.009, 5.152, 12.19], [3.114, 5.712, 11.978], [6.03, 9.64, 8.756], [7.02, 7.79, 5.7], [6.224, 4.627, 15.44], [1.201, 6.166, 17.281], [7.302, 1.797, 8.168], [9.671, 8.694, 9.58], [4.41, 7.724, 5.338], [0.564, 7.515, 6.17], [9.067, 7.194, 13.058], [9.622, 7.086, 5.542], [4.414, 2.258, 5.034], [3.723, 0.726, 10.274], [1.13, 3.943, 13.018], [1.221, 1.483, 8.655], [6.127, 2.892, 8.209], [3.434, 6.524, 5.82], [4.313, 2.196, 9.694], [3.928, 3.719, 7.156], [5.436, 10.142, 5.425], [4.317, 1.161, 7.374], [8.194, 6.815, 6.293], [3.628, 3.622, 5.568], [8.135, 2.38, 6.884], [2.332, 10.396, 15.11], [0.884, 2.815, 6.152], [3.536, 6.479, 7.43], [10.294, 1.491, 9.374], [1.424, 10.497, 6.231], [8.848, 4.271, 8.397], [2.868, 0.084, 5.494], [5.616, 8.594, 5.989], [10.376, 4.006, 10.599], [0.703, 9.109, 5.912], [4.049, 7.268, 10.01], [7.723, 4.69, 10.784], [4.706, 10.159, 9.562], [10.112, 3.799, 6.063], [2.192, 1.154, 9.927], [3.387, 6.097, 9.034], [1.507, 2.741, 7.668], [1.884, 5.897, 9.618], [4.282, 9.049, 18.26], [10.389, 2.856, 13.373], [4.223, 4.759, 9.493], [6.695, 6.081, 19.341], [6.758, 8.774, 19.15], [10.089, 0.672, 21.437], [8.341, 10.056, 21.15], [10.316, 0.858, 19.31], [6.589, 9.734, 22.962], [8.34, 7.333, 20.958], [8.336, 2.083, 20.951], [1.293, 2.275, 18.787], [3.134, 3.492, 18.741], [4.58, 9.502, 15.779], [4.838, 8.587, 22.539], [10.118, 6.104, 19.331], [6.325, 7.378, 17.162], [1.337, 8.589, 22.543], [1.337, 4.81, 21.152], [8.402, 0.794, 17.545], [4.838, 10.057, 21.147], [8.338, 3.334, 22.536], [7.426, 9.89, 15.133], [8.339, 4.808, 21.15], [5.667, 6.013, 11.729], [8.284, 7.51, 18.779], [3.089, 2.042, 22.906], [3.093, 7.293, 22.915], [5.602, 0.921, 13.897], [6.588, 5.922, 21.441], [1.122, 3.619, 17.242], [10.082, 10.074, 17.739], [6.366, 3.467, 18.382], [4.836, 4.809, 21.151], [6.585, 7.294, 22.91], [6.587, 2.042, 22.904], [3.021, 6.498, 19.264], [1.557, 9.077, 17.696], [4.834, 7.334, 20.955], [2.994, 0.919, 19.139], [4.836, 2.083, 20.95], [10.084, 2.04, 22.909], [1.338, 10.058, 21.15], [3.088, 0.672, 21.435], [1.335, 7.336, 20.96], [8.63, 8.759, 17.065], [8.123, 2.307, 18.733], [8.34, 8.586, 22.541], [2.795, 4.879, 17.254], [3.087, 9.735, 22.963], [1.334, 2.085, 20.953], [4.837, 3.334, 22.536], [10.09, 9.733, 22.966], [10.085, 7.291, 22.919], [1.225, 7.464, 18.859], [10.088, 5.924, 21.444], [10.054, 4.806, 17.719], [1.336, 3.336, 22.538], [6.59, 0.671, 21.435], [3.087, 5.924, 21.443], [4.989, 7.279, 18.802], [10.002, 8.617, 19.16], [3.624, 3.143, 13.21], [6.464, 1.06, 19.298], [1.062, 5.442, 11.408], [6.699, 5.246, 17.247], [4.782, 2.219, 18.819], [6.587, 4.482, 22.964], [8.494, 3.608, 16.98], [8.018, 5.915, 13.148], [9.937, 3.366, 19.121], [10.143, 10.162, 15.578], [10.087, 4.481, 22.966], [3.185, 10.268, 17.147], [3.086, 4.482, 22.966], [5.263, 2.954, 14.869], [4.45, 3.763, 11.41], [3.046, 4.229, 15.38], [9.176, 7.95, 14.415], [9.377, 3.516, 14.395], [1.177, 1.058, 16.978], [0.74, 1.717, 14.2], [8.398, 3.104, 15.481], [4.143, 9.906, 13.723], [8.37, 8.076, 11.859], [3.82, 0.614, 11.845], [4.66, 5.589, 17.553], [2.469, 3.845, 13.991], [8.819, 9.102, 15.339], [4.541, 1.428, 16.983], [6.529, 9.681, 17.182], [0.013, 6.659, 12.499], [7.283, 2.108, 15.167], [7.0, 0.724, 14.584], [8.547, 6.102, 17.297]]}, "structure_after_r2SCAN": {"cell_angstrom": [10.5, 10.5, 28.0], "elements": "O Si O O O O Si O O O Si O O Si O O Si Si Si O O Si O O O Si Si O Si O O O Si O O Si Si O O Si O Si O Si O O O O Si Si O O Si O O Si O O Si O O O O O O O Si O O O Si O O O Hf O O O O O Hf O O Hf O O Hf O O O Hf O O O Hf O O O Hf O Hf O O O O O O O O O O O Hf O O Hf Hf Hf O O Hf O O Hf Hf Hf Hf Hf Hf Hf O O O Hf Hf Hf O O O O O O Hf O Ce Ce O O O O O Be Ce O O O Be Be O Ce O O Be O", "tags": "01001000101100110111010010110011010010011000100000010010000101110110111111221222111211221221211221211122211212222211212222212122211111112111121211111111111111111111", "positions_angstrom": [[7.891, 5.193, 6.172], [9.24, 1.462, 10.573], [6.822, 0.282, 7.902], [1.609, 0.13, 7.853], [4.412, 8.042, 12.545], [0.536, 1.276, 5.731], [8.693, 3.921, 6.837], [8.406, 7.182, 7.874], [9.726, 2.218, 11.934], [0.491, 7.145, 7.766], [9.222, 4.653, 9.898], [7.919, 1.932, 9.7], [2.058, 3.404, 5.223], [9.74, 7.282, 8.812], [9.733, 6.204, 9.969], [7.038, 9.025, 9.844], [4.563, 2.6, 8.111], [4.427, 6.831, 11.541], [1.019, 0.672, 15.158], [6.396, 3.751, 12.66], [5.439, 8.671, 7.606], [8.473, 9.066, 10.609], [3.94, 5.146, 5.084], [1.858, 6.798, 5.493], [8.842, 0.022, 11.164], [4.308, 0.776, 5.782], [7.161, 5.1, 12.167], [3.274, 5.673, 11.921], [6.03, 9.64, 8.756], [7.02, 7.79, 5.7], [6.332, 4.676, 15.207], [1.273, 6.302, 17.02], [7.302, 1.797, 8.168], [9.667, 8.708, 9.553], [4.41, 7.724, 5.338], [0.564, 7.515, 6.17], [9.168, 7.192, 13.0], [9.622, 7.086, 5.542], [4.414, 2.258, 5.034], [3.7, 0.715, 10.249], [1.242, 3.982, 12.898], [1.221, 1.483, 8.655], [6.127, 2.892, 8.209], [3.434, 6.524, 5.82], [4.302, 2.182, 9.687], [3.928, 3.719, 7.156], [5.436, 10.142, 5.425], [4.317, 1.161, 7.374], [8.194, 6.815, 6.293], [3.628, 3.622, 5.568], [8.135, 2.38, 6.884], [2.442, 10.439, 14.943], [0.884, 2.815, 6.152], [3.536, 6.479, 7.43], [10.261, 1.453, 9.303], [1.424, 10.497, 6.231], [8.848, 4.271, 8.397], [2.868, 0.084, 5.494], [5.616, 8.594, 5.989], [10.579, 4.024, 10.47], [0.703, 9.109, 5.912], [4.231, 7.238, 9.971], [7.895, 4.608, 10.796], [4.694, 10.156, 9.544], [10.112, 3.799, 6.063], [2.17, 1.166, 9.933], [3.476, 6.112, 9.021], [1.507, 2.741, 7.668], [1.976, 6.01, 9.608], [4.332, 9.17, 18.087], [10.497, 2.893, 13.23], [4.263, 4.73, 9.442], [6.772, 6.196, 19.077], [6.824, 8.882, 18.925], [10.171, 0.798, 21.181], [8.423, 10.182, 20.894], [10.403, 1.0, 19.061], [6.671, 9.86, 22.706], [8.422, 7.458, 20.702], [8.419, 2.209, 20.694], [1.368, 2.42, 18.55], [3.227, 3.631, 18.516], [4.694, 9.614, 15.65], [4.92, 8.713, 22.283], [10.204, 6.229, 19.072], [6.399, 7.526, 16.906], [1.42, 8.714, 22.286], [1.42, 4.936, 20.896], [8.507, 0.925, 17.315], [4.92, 10.183, 20.891], [8.42, 3.46, 22.28], [7.533, 9.953, 14.868], [8.421, 4.934, 20.894], [5.828, 5.952, 11.654], [8.37, 7.634, 18.55], [3.172, 2.167, 22.65], [3.175, 7.418, 22.659], [5.689, 1.0, 13.706], [6.67, 6.047, 21.185], [1.216, 3.75, 17.012], [10.176, 10.19, 17.528], [6.42, 3.597, 18.095], [4.918, 4.935, 20.895], [6.667, 7.419, 22.654], [6.67, 2.168, 22.648], [3.095, 6.582, 18.986], [1.63, 9.2, 17.477], [4.917, 7.46, 20.699], [3.079, 1.051, 18.88], [4.918, 2.209, 20.694], [10.167, 2.166, 22.653], [1.42, 10.184, 20.893], [3.17, 0.798, 21.179], [1.417, 7.462, 20.704], [8.721, 8.886, 16.861], [8.213, 2.435, 18.49], [8.422, 8.712, 22.285], [2.875, 5.028, 17.054], [3.169, 9.86, 22.706], [1.417, 2.211, 20.696], [4.919, 3.46, 22.28], [10.172, 9.859, 22.71], [10.168, 7.417, 22.662], [1.299, 7.577, 18.615], [10.17, 6.05, 21.188], [10.135, 4.935, 17.463], [1.419, 3.462, 22.282], [6.672, 0.796, 21.178], [3.169, 6.05, 21.187], [5.07, 7.403, 18.557], [10.092, 8.746, 18.946], [3.71, 3.114, 13.074], [6.547, 1.196, 19.031], [1.18, 5.483, 11.354], [6.777, 5.397, 16.985], [4.876, 2.37, 18.597], [6.67, 4.608, 22.708], [8.58, 3.718, 16.764], [8.156, 5.886, 13.116], [10.03, 3.508, 18.881], [10.241, 10.236, 15.36], [10.17, 4.607, 22.71], [3.255, 10.395, 17.003], [3.168, 4.608, 22.71], [5.326, 2.961, 14.819], [4.612, 3.758, 11.358], [3.17, 4.298, 15.201], [9.304, 7.964, 14.341], [9.488, 3.552, 14.245], [1.264, 1.175, 16.747], [0.876, 1.742, 13.978], [8.469, 3.166, 15.303], [4.277, 9.908, 13.629], [8.405, 8.037, 11.813], [3.779, 0.562, 11.811], [4.744, 5.738, 17.261], [2.585, 3.88, 13.844], [8.904, 9.181, 15.166], [4.625, 1.572, 16.74], [6.637, 9.831, 16.968], [0.124, 6.697, 12.427], [7.377, 2.137, 15.038], [7.091, 0.798, 14.371], [8.626, 6.233, 17.053]]}, "run_times": ["melt and quench of 2 cells with the learned potential PET-MAD, 64 runs (164 atoms): 2,115 to 5,025 s each on 4 vCPUs (AMD EPYC, Intel Xeon).", "r²SCAN relaxation, 128 runs (164 atoms): 393 to 2,494 s each on 16 vCPUs (AMD EPYC, Intel Xeon).", "HSE06 single point, 4 runs (164 atoms): 397 to 763 s each on 16 vCPUs (AMD EPYC)."]}